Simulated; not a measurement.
{"formula": "Na2In2GeS6", "space_group": "Cc", "property": "an insulator's quasiparticle gap, as photoemission measures it", "method": {"name": "G₀W₀, starting from the crystal as relaxed in r²SCAN+rVV10", "program": "dft", "settings": {"start": "r²SCAN"}, "as_run": ["G₀W₀ from r²SCAN, by the DFT code, on the structure that r²SCAN+rVV10 relaxed in the DFT code, with the screening's full dependence on frequency and without spin–orbit coupling or phonons."], "by_quantity": ["band gap, least direct gap: G₀W₀ from r²SCAN"], "in_general": "One step of many-body perturbation theory corrects a starting functional's band edges for screened exchange and correlation. Excitons, phonons and spin–orbit coupling, which usually lower absorption edges, are left out. Started from r²SCAN it averaged 0.1 eV above 24 simple solids' measured gaps, and started from HSE06 0.3, scattering by 0.2. From r²SCAN, shallow filled d levels left gaps too narrow, by 1.4 eV in CuCl and 0.5 in ZnO, probably partly because our basis is incomplete. The DFT code calculates the quasiparticle levels. Our own scripts extrapolate them in plane waves and k-points, interpolate the corrections onto the crystal's denser bands, and for heavy atoms may estimate spin–orbit coupling from its effect in r²SCAN."}, "notes": ["G₀W₀ from r²SCAN, by the DFT code, on the structure that r²SCAN+rVV10 relaxed in the DFT code, with the screening's full dependence on frequency and without spin–orbit coupling or phonons."], "values": {"band_gap_by_G₀W₀_from_r²SCAN_in_eV": 4.09, "least_direct_gap_by_G₀W₀_from_r²SCAN_in_eV": 4.09, "excess_of_the_least_direct_gap_over_the_band_gap_by_G₀W₀_from_r²SCAN_in_eV": 0}, "structure": {"cell": {"a": 12.164, "b": 7.771, "c": 12.294, "beta": 109.05}, "sites": [["Na", "4a", 0, 0.0754, 0], ["Na", "4a", 0.2203, 0.3023, 0.6684], ["In", "4a", 0.0396, 0.4184, 0.3131], ["In", "4a", 0.3543, 0.0649, 0.0073], ["Ge", "4a", 0.2927, 0.2241, 0.2538], ["S", "4a", 0.02, 0.2758, 0.4832], ["S", "4a", 0.2156, 0.0022, 0.8099], ["S", "4a", 0.2173, 0.2526, 0.0655], ["S", "4a", 0.251, 0.4558, 0.3399], ["S", "4a", 0.4169, 0.1965, 0.626], ["S", "4a", 0.4843, 0.2294, 0.3021]], "relaxed_in": "r²SCAN+rVV10", "starting_structure": "a measured one from the Crystallography Open Database"}, "notes_on_the_results": {"notes": ["Band gap by G₀W₀: 4.09 eV, direct, at Γ. Other k-points, in another valley or along a flat band, lie so near an edge in energy that whether the gap is direct is too close to tell. Taken at face value, the valence band is 0.02 eV lower at a point near k = (0, 0.33, 0) than at Γ. Here k is in the reciprocal axes of the conventional cell.", "In r²SCAN without rVV10, G₀W₀'s two edge states lie 2.84 eV apart. That is 0.09 eV more than r²SCAN's gap, so they aren't both r²SCAN's own band edges. With bare exact exchange in place of r²SCAN's exchange and correlation they would lie 9.7 eV apart, so screening takes back 5.6 eV. The quasiparticles' weights Z are 0.77 at the top and 0.81 at the bottom.", "Convergence: 15 k-points, with the screening and the empty bands cut off at 100 eV, give an unconverged 4.03 eV. Extrapolating the mesh, from 4 and 15 points, changes that by +0.03 eV. Extrapolating the basis, by runs with harder PAW files and cutoffs of up to 260 eV on a coarser mesh, and by a remainder that is fitted to higher cutoffs in small cells, changes it by +0.03 eV. The numerical error is about ±0.06 eV, mostly from the basis.", "Spin–orbit coupling changes r²SCAN's gap by under 0.02 eV."], "on_the_method": {"caveats": ["The numerical error is about ±0.06 eV, mostly from the basis."], "uncertainty_of_the_calculation": {"band gap": "0.06 eV"}}}, "run_times": {"this_calculation": ["G₀W₀@r²SCAN quasiparticle energies with their ground state, 2 runs (22 atoms): 17 s (4 k-points, 1,341 bands, 100 eV screening cutoff) and 3.5 min (2 k-points, 2,753 bands, 165 eV screening cutoff) on 16 vCPUs (AMD EPYC).", "G₀W₀@r²SCAN quasiparticle energies with their ground state, 2 runs (22 atoms): 35 s (15 k-points, 1,341 bands, 100 eV screening cutoff) and 2.4 min (2 k-points, 5,339 bands, 260 eV screening cutoff) on 60 vCPUs (AMD EPYC).", "G₀W₀@r²SCAN quasiparticle energies with their ground state, 2 runs (22 atoms, 2 k-points): 36 s (1,341 bands, 100 eV screening cutoff) and 1.7 min (1,452 bands, 105 eV screening cutoff) on 4 vCPUs (AMD EPYC).", "r²SCAN+rVV10 single point with band energies (22 atoms, 24 k-points, bands at 5 k-points): 11 s on 16 vCPUs (Intel Xeon).", "r²SCAN+rVV10 single point with band energies (22 atoms, 24 k-points, bands at 1 k-point): 16 s on 4 vCPUs (AMD EPYC).", "r²SCAN single point (22 atoms, 24 k-points): 22 s on 4 vCPUs (AMD EPYC).", "r²SCAN single point (22 atoms, 75 k-points): 23 s on 16 vCPUs (AMD EPYC).", "r²SCAN single point with band energies (22 atoms, 24 k-points, bands at 54 k-points): 17 s on 16 vCPUs (AMD EPYC).", "r²SCAN single point with band energies, 2 runs (22 atoms, 24 k-points): 14 s (bands at 1 k-point) and 23 s (bands at 5 k-points) on 4 vCPUs (AMD EPYC).", "r²SCAN+SOC single point with band energies (22 atoms, 24 k-points, with a search for the band edges over many further k-points): 77 s on 16 vCPUs (Intel Xeon).", "Together these used 4.8 vCPU-hours."]}}